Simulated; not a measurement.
{"formula": "CrRh5Zn4", "space_group": "P4/mmm", "property": "relaxed structure and formation energy", "method": {"name": "r²SCAN", "program": "dft", "known_error": "On magnetic metals in our tests, it missed measured formation enthalpies by 0.08 eV per atom and volumes by 2% on average. Its competing phases and elements may have used any of our builds. Put on one zero, their energies agreed within 0.13 meV per atom in nine of ten, but about one magnetic run in fifty ended in another state."}, "notes": ["A learned potential took the relaxation's first steps, and DFT finished it. No distortion of lower symmetry was looked for, except any that an order of spins or orbitals brings, so the crystal may be unstable against one.", "The hull is built from a list of measured and predicted phases of these elements, in the same method. Most of those were relaxed by a learned potential and then loosely by DFT, which in a few left the potential's cell as it was.", "In our tests the cohesive energies of 22 transition metals missed by 0.4 eV per atom on average, and a compound carries its elements' errors in proportion.", "The states at the Fermi level are averaged over about 0.1 eV.", "A label such as Rh1 counts that element's sites, in the structure's order.", "The formation energy is relative to antiferromagnetic bcc Cr, fcc Rh and hcp Zn.", "Our list of phases has no other structure of this formula, so none was compared.", "r²SCAN puts the magnetic metals Cr, Fe and Co too low in energy beside many of their compounds, so one that has been made can seem unstable, most of all where that element is among its competing phases. In our tests, the formation energies of CoSb, Co₂P, Zr₂Co, HfCo₂, FeGe, FeSi and Cr₃Si lay about 0.1 to 0.2 eV per atom above measured ones, but those of Pt's alloys with Cr or Fe (CrPt₃, FePt, FePt₃ and Fe₃Pt) lay about as far below.", "r²SCAN can give a metal moments that are too large, or that the real one lacks, and can choose the wrong order."], "structure": {"cell": {"a": 2.984, "c": 14.993}, "sites": [["Cr", "1a", 0, 0, 0], ["Rh", "1d", 0.5, 0.5, 0.5], ["Rh", "2h", 0.5, 0.5, 0.0998], ["Rh", "2h", 0.5, 0.5, 0.3004], ["Zn", "2g", 0, 0, 0.2031], ["Zn", "2g", 0, 0, 0.4006]], "relaxed_in": "r²SCAN", "before_relaxation": {"source": "a calculated one from the Alexandria database", "space_group": "P4/mmm", "cell": {"a": 3.021, "c": 15.086}, "sites": [["Cr", "1a", 0, 0, 0], ["Rh", "1d", 0.5, 0.5, 0.5], ["Rh", "2h", 0.5, 0.5, 0.0972], ["Rh", "2h", 0.5, 0.5, 0.2991], ["Zn", "2g", 0, 0, 0.2019], ["Zn", "2g", 0, 0, 0.4001]]}}, "values": {"formation_energy_eV_per_atom": -0.389, "energy_above_hull_meV_per_atom": 17, "cohesive_energy_eV_per_atom": 4.05, "band_gap_eV": 0.0, "states_at_fermi_level_per_eV_per_atom": 0.53, "unenhanced_sommerfeld_coefficient_mJ_per_K2_per_mol_of_atoms": 1.24, "density_g_per_cm3": 10.3, "volume_Å3_per_atom": 13.35, "magnetic_order": "antiferromagnetic", "kind_of_order_is_decided_in_this_method": true, "net_moment_μB_per_formula_unit": 0.0, "dimensions_of_bonding": 3, "is_polar": false, "nearest_neighbours_Å": {"Rh–Zn": 2.56, "Cr–Rh": 2.59}, "neighbours": {"Cr": "8 Rh at 2.59 Å, 4 Cr at 2.98 Å and 2 Zn at 3.05 Å", "Rh1": "8 Zn at 2.58 Å and 6 Rh (4 at 2.98 and 2 at 2.99 Å)", "Rh2": "4 Cr at 2.59 Å, 4 Zn at 2.62 Å and 6 Rh (4 at 2.98, 1 at 2.99 and 1 at 3.01 Å)", "Rh3": "8 Zn (4 at 2.56 and 4 at 2.59 Å) and 6 Rh (4 at 2.98, 1 at 2.99 and 1 at 3.01 Å)", "Zn1": "8 Rh (4 at 2.56 and 4 at 2.62 Å), 5 Zn (1 at 2.96 and 4 at 2.98 Å) and 1 Cr at 3.05 Å", "Zn2": "8 Rh (4 at 2.58 and 4 at 2.59 Å) and 6 Zn (1 at 2.96 and 5 at 2.98 Å)"}, "lowest_mixture_of_other_formulas": [{"formula": "CrRh4Zn3", "space_group": "P4/mmm", "share_of_atoms": 0.8, "formation_energy_eV_per_atom": -0.399, "structure_is_by_analogy": true}, {"formula": "RhZn", "space_group": "Pm-3m", "share_of_atoms": 0.2, "formation_energy_eV_per_atom": -0.436, "structure_is_from": "the Materials Project"}], "energy_above_that_mixture_meV_per_atom": 17}, "run_times": {"relaxation_and_ground_state": ["The learned potential PET-OMat, first guess at the structure, which DFT may not use (10 atoms): 10 s on 4 vCPUs (AMD EPYC).", "r²SCAN single point, 7 runs (10 atoms): from 10 s (324 k-points, light settings) to 40 s (676 k-points, spin-polarised) on 4 vCPUs (AMD EPYC), summing to 2.6 min.", "r²SCAN single point, 7 runs (spin-polarised): from 12 s (20 atoms, 162 k-points, light settings) to 68 s (40 atoms, 128 k-points, light settings) on 16 vCPUs, summing to 3.6 min.", "r²SCAN relaxation, 2 runs (spin-polarised): 8 s (10 atoms, 324 k-points, 5 steps) and 26 s (20 atoms, 243 k-points, 4 steps) on 16 vCPUs (AMD EPYC).", "r²SCAN single point with band energies (20 atoms, 324 k-points, bands at 106 k-points, spin-polarised): 43 s on 16 vCPUs (AMD EPYC).", "Together these used 90 vCPU-minutes."]}}